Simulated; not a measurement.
{"formula": "Li8Co5Fe3O16", "space_group": "P2/m", "property": "altermagnetism and spin splitting", "method": {"name": "r²SCAN+U (U = 2.3 eV on Co and 2.5 eV on Fe)", "program": "dft", "known_error": "Its classing of a given order agreed with a second analysis for all 137 antiferromagnets in our tests, so it is as sure as the calculated order and structure."}, "notes": ["The remaining notes are on the crystal's structure and ground state.", "In our tests on oxides, the gap in r²SCAN with a U missed measured ones by 0.5 eV on average, and was about as often too wide as too narrow.", "r²SCAN+U can choose the wrong magnetic order, or give one to a crystal that really has none."], "structure": {"cell": {"a": 5.028, "b": 2.861, "c": 18.746, "beta": 94.81}, "sites": [["Li", "1a", 0, 0, 0], ["Li", "1g", 0.5, 0, 0.5], ["Li", "2m", 0.2524, 0, 0.755], ["Li", "2n", 0.1255, 0.5, 0.8779], ["Li", "2n", 0.3745, 0.5, 0.6286], ["Co", "1e", 0.5, 0.5, 0], ["Co", "2m", 0.3748, 0, 0.1217], ["Co", "2n", 0.2522, 0.5, 0.2437], ["Fe", "1f", 0, 0.5, 0.5], ["Fe", "2m", 0.1286, 0, 0.3691], ["O", "2m", 0.0955, 0, 0.1854], ["O", "2m", 0.1737, 0, 0.564], ["O", "2m", 0.3436, 0, 0.9414], ["O", "2m", 0.418, 0, 0.3016], ["O", "2n", 0.0409, 0.5, 0.6944], ["O", "2n", 0.2182, 0.5, 0.0632], ["O", "2n", 0.3011, 0.5, 0.4335], ["O", "2n", 0.4698, 0.5, 0.82]], "relaxed_in": "r²SCAN+U (U = 2.3 eV on Co and 2.5 eV on Fe)", "starting_structure": "a calculated one from the Materials Project"}, "values": {"is_altermagnet": false, "largest_spin_moment_within_a_sphere_μB": 3.98}, "ground_state": {"method": "r²SCAN+U", "program": "dft", "energy_above_hull_meV_per_atom": 20, "magnetic_order": "antiferromagnetic"}, "notes_on_the_results": {"notes": ["In the calculated order, spins are parallel out to 5.01 Å, and opposed in all of the Fe1–Fe1 pairs at 5.03 Å and in all of the Fe2–Fe2 pairs at 5.03 Å. An element's sites are numbered as they come in the structure. The real crystal's pattern can be another.", "It isn't an altermagnet, since a translation takes one spin's atoms to the other's, which makes the two spins' bands the same at every k-point. None of the orders that were searched is one.", "The remaining notes are on the crystal's structure and ground state.", "In r²SCAN+U, the closest state found with a higher spin on some of its Co lies 672 meV per such Co above the ground state. The balance between spin states depends strongly on the U, so the real crystal may be in another.", "Its competing phases had fewer starts in their searches, so one with Co may have a lower state too, which would raise the energy above the hull."]}}